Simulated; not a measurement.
{"formula": "ScCuSn", "space_group": "F-43m", "property": "relaxed structure and formation energy", "method": {"name": "r²SCAN", "program": "dft", "known_error": "On alloys and other crystals with few anions or none in our tests, it missed measured formation enthalpies by 0.05 eV per atom and volumes by 1.5% on average. Its competing phases and elements may have used any of our builds. Put on one zero, their energies agreed within 0.13 meV per atom in nine of ten, but about one magnetic run in fifty ended in another state."}, "notes": ["A learned potential took the relaxation's first steps, and DFT finished it. No distortion of lower symmetry was looked for, except any that an order of spins or orbitals brings, so the crystal may be unstable against one.", "The values with spin–orbit coupling rest on a further run, with no atom moved. All the others leave it out.", "The hull is built from a list of measured and predicted phases of these elements, in the same method. Most of those were relaxed by a learned potential and then loosely by DFT, which in a few left the potential's cell as it was.", "In our tests the cohesive energies of 22 transition metals missed by 0.4 eV per atom on average, and a compound carries its elements' errors in proportion.", "The states at the Fermi level are averaged over about 0.1 eV.", "The formation energy is relative to hcp Sc (ferromagnetic in r²SCAN, unlike the real metal; the moments lower that metal by about 40 meV per Sc atom), fcc Cu and grey Sn.", "r²SCAN puts grey tin, the reference for Sn, about 0.1 eV per atom too far below white tin, the metal (against the real difference in Mehl et al., arXiv:2010.07168). So a metal's formation energy can be about 0.1 eV too high for each Sn atom, as our fit to measured intermetallics also finds, with a wide scatter. That changes its energy above the hull only where elemental Sn is a competing phase."], "values": {"formation_energy_eV_per_atom": -0.607, "energy_above_hull_meV_per_atom": 0, "cohesive_energy_eV_per_atom": 4.33, "band_gap_eV": 0.0, "states_at_fermi_level_per_eV_per_atom": 0.14, "unenhanced_sommerfeld_coefficient_mJ_per_K2_per_mol_of_atoms": 0.34, "density_g_per_cm3": 6.34, "volume_Å3_per_atom": 19.82, "magnetic_order": "none", "formation_energy_with_spin_orbit_eV_per_atom": -0.607, "band_gap_with_spin_orbit_eV": 0.0, "states_at_fermi_level_with_spin_orbit_per_eV_per_atom": 0.15, "dimensions_of_bonding": 3, "is_polar": false, "nearest_neighbours_Å": {"Cu–Sn": 2.68, "Sc–Cu": 2.68}, "neighbours": {"Sc": "4 Cu at 2.68 Å and 6 Sn at 3.10 Å", "Cu": "4 Sc at 2.68 Å and 4 Sn at 2.68 Å", "Sn": "4 Cu at 2.68 Å and 6 Sc at 3.10 Å"}, "lowest_mixture_of_other_formulas": [{"formula": "Sc3Cu4Sn4", "space_group": "Immm", "share_of_atoms": 0.564, "formation_energy_eV_per_atom": -0.429, "structure_is_by_analogy": true}, {"formula": "Sc6Sn5", "space_group": "Ibam", "share_of_atoms": 0.282, "formation_energy_eV_per_atom": -0.729, "structure_is_from": "the Materials Project"}, {"formula": "ScCu5", "space_group": "F-43m", "share_of_atoms": 0.154, "formation_energy_eV_per_atom": -0.166, "structure_is_by_analogy": true}], "energy_above_that_mixture_meV_per_atom": -134}, "structure": {"cell": {"a": 6.196}, "sites": [["Sc", "4a", 0, 0, 0], ["Cu", "4c", 0.25, 0.25, 0.25], ["Sn", "4b", 0.5, 0.5, 0.5]], "relaxed_in": "r²SCAN", "before_relaxation": {"source": "a calculated one from the Alexandria database", "space_group": "F-43m", "cell": {"a": 6.241}, "sites": [["Sc", "4a", 0, 0, 0], ["Cu", "4c", 0.25, 0.25, 0.25], ["Sn", "4b", 0.5, 0.5, 0.5]]}}, "notes_on_the_results": {"notes": ["Learned potentials relaxed some other structures of this formula and put them higher, and DFT didn't calculate them, so one may still be lower. The nearest are in space groups P6_3mc and Pnma, and are estimated to lie about 30 and 75 meV per atom higher.", "The relaxed crystal is itself among the listed phases, one built by analogy with a form of ScAuSn.", "No lower state came from starting with parallel spins.", "It has no gap, as the valence and conduction bands overlap, by at least 0.23 eV.", "With spin–orbit coupling it has no gap, as the valence and conduction bands overlap by at least 0.24 eV. Without it there is none, as they overlap by at least 0.23 eV. The two overlaps come from different k-points, so a change in them needn't all be the coupling's."]}, "run_times": {"relaxation_and_ground_state": ["The learned potential PET-MAD, first guess at the structure, which DFT may not use (3 atoms): 14 s on 4 vCPUs (AMD EPYC).", "r²SCAN single point, 4 runs (3 atoms): from 5 s (8×8×8 k-mesh, light settings) to 9 s (6×6×6 k-mesh, spin-polarised) on 4 vCPUs (Intel Xeon), summing to 26 s.", "r²SCAN relaxation, 2 runs (3 atoms): 8 s (9×9×9 k-mesh, 4 steps) and 24 s (15×15×15 k-mesh, 2 steps) on 4 vCPUs (Intel Xeon).", "r²SCAN single point with band energies, 3 runs (3 atoms, 9×9×9 k-mesh): from 10 s (bands at 18 k-points) to 19 s (bands at 377 k-points) on 4 vCPUs (Intel Xeon), summing to 44 s.", "r²SCAN single point with density of states (3 atoms, 13×13×13 k-mesh): 18 s on 4 vCPUs (Intel Xeon).", "r²SCAN+SOC single point with density of states (3 atoms, 13×13×13 k-mesh): 40 s on 4 vCPUs (Intel Xeon).", "r²SCAN+SOC single point with band energies (3 atoms, 13×13×13 k-mesh, bands at 9 k-points): 23 s on 4 vCPUs (Intel Xeon).", "Together these used 13 vCPU-minutes."]}}